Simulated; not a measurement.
{"property": "capture of carriers at a defect's level", "host": "diamond", "formula": "C", "space_group": "Fd-3m", "defect": "Nb on a site of C", "symbol": "Nb_C", "level": "(+1/0)", "series": ["Capture at the levels of Nb_C in diamond", "Capture at the (+1/0) level of Nb_C in diamond, alone and with a neighbouring defect", "Capture at the (+1/0) level of defects on a site of C in diamond", "Capture at the (+1/0) level of Nb on a group-IV site, in several hosts"], "method": "Every value is calculated by DFT, and not measured, in our plane-wave PAW DFT code. Each is under its method's name: the screened hybrid HSE06; DD-r²SCAN, which is r²SCAN with a share of 1/ε∞ = 0.173 of unscreened exact exchange; the middle-range hybrid HISS; or plain r²SCAN, whose gap is too narrow. The cell has 216 sites, on r²SCAN's lattice, with a shifted 2×2×2 k-mesh and smooth cutoffs centred on 390 eV (HSE06, DD-r²SCAN, HISS and r²SCAN). Each charge's start came from a search of many sites, shapes and spins in r²SCAN and HSE06. HSE06 relaxed those starts. To find two states that a downhill path joins, one charge's structure is then given the other charge and relaxed. Each method relaxed both states at those spins, and followed each along the line through the minima, with closed shells kept unpolarised. Lower electronic states were searched for at both minima's structures, and not at the other points. The points take a looser SCF tolerance than the default, which moved a test's energy by under 0.2 meV. Where the carrier leaves its orbital on the defect, the difference of the two curves is extended as a straight line. Levels have Kumagai and Oba's correction (Phys. Rev. B 89, 195205), and count from that method's own band edges. Cross-sections follow Alkauskas, Yan and Van de Walle (Phys. Rev. B 90, 075202), on each method's anharmonic curves. All take HSE06's electron–phonon coupling with the bands within 26 meV of the edge, uncorrected for the cell's charge, and a point charge's Sommerfeld factor at HSE06's harmonic mean mass. That analysis is by our own code. There is no spin–orbit coupling, dispersion term, vibrational entropy or narrowing of the gap by vibrations.", "lab_check": {"result": "This kind missed most of the marks that were set before it was compared with measurements. Only its levels passed. The figures are HSE06's, mostly for Si, Ge and GaN, and no gate oxide or silicon nitride was checked.", "levels": "Passed in HSE06 and DD-r²SCAN, and missed in the other two. 55 of 57 were found, and missed by 0.13 eV on average (10% of the gap), and by up to 0.67. DD-r²SCAN's missed by 0.13, HISS's by 0.18 and r²SCAN's by 0.28. Differences within a host missed by 0.14 eV, which is 90% of their mean size, though those over 0.2 eV had the right sign in 93% of pairs. The only three in oxides (Ga₂O₃ and ZnO) were all about 0.4 eV too shallow (34 to 71% of their depth). HSE06's gaps of GaN and AlN are 8% too narrow, and the other hybrids' 5 to 16% too wide. Oxides' gaps may be further off.", "relaxation_energies": "Missed. 20 were too large by 0.17 eV on average (53% of the measured mean), as an offset and not a factor, and the other hybrids' were larger still. In GaN about 0.07 eV of that comes from how the measured ones are defined. Changes within a host were good to 28%, and those over 0.1 eV had the right sign in 96% of pairs. Ten phonon energies were 37% too low, largely as they leave out the ions beyond the cell.", "light": "Missed. All 16 energies were too low, by 0.45 eV on average (17%; DD-r²SCAN's missed by 12% and HISS's by 11%) and by up to 1.3 in ZnO, though changes over 0.2 eV within a host all had the right sign. Ten widths in GaN were within 11% on average, but their order was unreliable.", "cross_sections": "Missed badly. 30 of 44 got a value. The 16 that release under three times their relaxation energy were off by a median factor of 10, and by up to 10⁵. The other 14 were off by a median factor of about 6,000, and by up to 10¹⁰ or more, nearly all too low, as were all 7 at attractive centres.", "barriers": "Missed. The cross-sections' own had a value for only 11, which missed by 0.02 eV on average, or as much as their size. Of the 16 classical barriers on the curves, 8 were under 0.1 eV, and the rest were 0.12 to 2.3 eV. So a high barrier or a small cross-section here doesn't show that the real capture is slow."}, "known_error": "A random sample, of 69 levels of 25 defects, was repeated in HSE06 in a cell about twice as large, at one k-point. In gaps over 2 eV the levels moved by 0.3% of the gap on average, the relaxation energies by 1.5% of their mean and the barriers by 5% of theirs. In narrower gaps those were 1.3%, 7% and 27%, the last mostly in a few cases. Cross-sections typically moved under twofold, but at worst by over 10⁵ (in Ge). By the later, fuller set of those repeats, about one in nine distances between the minima, and one in seven Huang–Rhys factors, moved by 10% or more. Searching 26 crossings in all coordinates changed their barriers by about 20% of their mean, and lowered 5 by over 0.1 eV. In a small cell, VASP's HSE06 repeated 172 sums of the two relaxation energies to 0.3% of their mean in the wider gaps, and to 0.5% in the narrower. In one more it ended in another electronic state, and was 55% higher. A barrier that rests on an extended curve is rough. Searching 47 defects again, with three times the random moves, found a state that was over 0.1 eV lower at 5 of their 154 stable charges (3%), all in oxides.", "definitions": "Q is the mass-weighted distance along the straight line from the higher charge's minimum (x = 0) to the lower's (x = 1). A charge's relaxation energy is its energy at the other's structure above its own minimum. Its phonon energy is from the cell's curvature along Q about that minimum, and its Huang–Rhys factor counts the phonons in its relaxation. A barrier on the curves is the least classical energy at which the two states meet, with the carrier at its band's edge. Tunnelling or a crossing off the line can make a real activation energy far lower, and a repulsive centre's field adds to it. Marcus's is (released − λ)²/4λ, for the mean relaxation energy λ, where the two are within twofold. A capture is inverted if it releases more than the final charge's relaxation energy. Light's energies are vertical ones, between the level and that band's edge. They're given where they lie in the gap and both charges keep the carrier on the defect, and don't show that it glows. A width is at half height, for a Gaussian. It takes one vibration along the line for all those in the cell, and so is narrower than they would give wherever soft and stiff ones both take part. A cross-section is for direct capture by many phonons alone, into one final structure, and is the coefficient over √(3kT/m), with the density-of-states mass. It leaves out capture through excited or hydrogen-like states, other vibrations, Auger capture and light, so a real one can be far larger. The carrier is taken to be in its band, though many oxides trap holes by themselves. A host's atom between the sites, with an empty site beside it, has sometimes just swung aside by about 1 Å, with its bonds whole. A small v is a vacancy.", "notes_with_values_in_HSE06_unless_they_name_another_method": ["Some of these results are doubtful; see the notes after them."], "band_gap_eV": {"HSE06": 5.29, "DD-r²SCAN": 5.59, "HISS": 6.02, "r²SCAN": 4.36}, "level_above_valence_band_eV": {"HSE06": 2.49, "DD-r²SCAN": 2.54, "HISS": 2.77, "r²SCAN": 1.96}, "distance_between_the_minima_u½Å": {"HSE06": 5.18, "DD-r²SCAN": 5.15, "HISS": 5.12, "r²SCAN": 5.15}, "longest_move_of_an_atom_Å": {"HSE06": 0.5, "DD-r²SCAN": 0.5, "HISS": 0.5, "r²SCAN": 0.5}, "states": [{"charge": 1, "net_spin_μB": 0, "structure_in_HSE06": "One Nb lies 0.52 Å from a 4-fold site of C, with 12 C at 1.84 to 2.68 Å. Only an atom's twelve nearest neighbours are counted, and others may be as near as the last.", "relaxation_energy_eV": {"HSE06": 0.59, "DD-r²SCAN": 0.54, "HISS": 0.56, "r²SCAN": 0.52}, "phonon_energy_meV": {"HSE06": 37, "DD-r²SCAN": 37, "HISS": 37, "r²SCAN": 37}, "Huang_Rhys_factor": {"HSE06": 16.0, "DD-r²SCAN": 15.0, "HISS": 15.0, "r²SCAN": 14.0}}, {"charge": 0, "net_spin_μB": 1, "structure_in_HSE06": "One Nb lies on a 4-fold site of C, with 12 C at 1.89 to 2.60 Å. Only an atom's twelve nearest neighbours are counted, and others may be as near as the last.", "relaxation_energy_eV": {"HSE06": 0.77, "DD-r²SCAN": 0.81, "HISS": 0.84, "r²SCAN": 0.76}, "phonon_energy_meV": {"HSE06": 25, "DD-r²SCAN": 26, "HISS": 25, "r²SCAN": 26}, "Huang_Rhys_factor": {"HSE06": 30.0, "DD-r²SCAN": 31.0, "HISS": 33.0, "r²SCAN": 30.0}}], "electron_capture": {"reaction": "Nb_C(+1) + e⁻ → Nb_C(0)", "centre": "attractive", "energy_released_eV": {"HSE06": 2.81, "DD-r²SCAN": 3.05, "HISS": 3.25, "r²SCAN": 2.4}, "barrier_on_the_curves_eV": {"HSE06": "not found, as the level stops moving", "DD-r²SCAN": "not found, as the level stops moving", "HISS": "not found, as the level stops moving", "r²SCAN": "not found, as the level stops moving"}, "Marcus's_barrier_eV": {"HSE06": 1.66, "DD-r²SCAN": 2.09, "HISS": 2.32, "r²SCAN": 1.21}, "emitted_light_eV": {"HSE06": 2.04, "DD-r²SCAN": 2.24, "HISS": 2.41, "r²SCAN": 1.64}, "its_width_at_0_K_eV": {"HSE06": 0.18, "DD-r²SCAN": 0.19, "HISS": 0.2, "r²SCAN": 0.17}, "absorbed_light_that_frees_the_carrier_eV": {"HSE06": 3.4, "DD-r²SCAN": 3.59, "HISS": 3.8, "r²SCAN": 2.91}, "no_cross_section": "The curves give none."}, "hole_capture": {"reaction": "Nb_C(0) + h⁺ → Nb_C(+1)", "centre": "neutral", "energy_released_eV": {"HSE06": 2.49, "DD-r²SCAN": 2.54, "HISS": 2.77, "r²SCAN": 1.96}, "barrier_on_the_curves_eV": {"HSE06": "not found, as the level stops moving", "DD-r²SCAN": "not found, as the level stops moving", "HISS": "not found, as the level stops moving", "r²SCAN": "not found, as the level stops moving"}, "Marcus's_barrier_eV": {"HSE06": 1.2, "DD-r²SCAN": 1.29, "HISS": 1.54, "r²SCAN": 0.69}, "emitted_light_eV": {"HSE06": 1.9, "DD-r²SCAN": 2.0, "HISS": 2.22, "r²SCAN": 1.45}, "absorbed_light_that_frees_the_carrier_eV": {"HSE06": 3.26, "DD-r²SCAN": 3.34, "HISS": 3.61, "r²SCAN": 2.72}, "no_cross_section": "The curves give none."}, "agreement_between_methods": {"the_level_lies": {"in the gap's lower half": "HSE06, DD-r²SCAN, HISS and r²SCAN"}, "the_electron's_capture_is": {"inverted": "HSE06, DD-r²SCAN, HISS and r²SCAN"}, "the_hole's_capture_is": {"inverted": "HSE06, DD-r²SCAN, HISS and r²SCAN"}, "range_of_λ_among_the_hybrids_as_percent_of_its_mean": 4}, "atoms_in_HSE06": {"orbital_that_takes_the_carrier": "By Löwdin's projections at x = 0.4 and one k-point, which can make like atoms differ, it has 76% on Nb1 (mostly d), and 1% on the half of the atoms that is furthest from the defect.", "bonds_and_near_distances_that_change_most_Å_from_+1_to_0": ["C8–Nb1 2.526 → 2.972", "C7–Nb1 2.526 → 2.959", "C9–Nb1 2.526 → 2.959", "C5–Nb1 2.193 → 2.599", "C6–Nb1 2.193 → 2.599", "C10–Nb1 2.958 → 2.574"], "columns": "atom | place at x = 0, in Å from the defect's middle | move to x = 1, in Å | moments at x = 0 and 1, in μB", "nearest_atoms": ["Nb1 | 0.00 0.00 0.00 | 0.29 -0.29 -0.29 | 0.00 0.65", "C1 | 1.50 0.76 0.76 | -0.12 0.06 0.04 | 0.00 0.02", "C2 | -0.76 -1.50 0.76 | -0.04 0.10 0.04 | 0.00 0.02", "C3 | -0.76 0.76 -1.50 | -0.04 0.06 0.12 | 0.00 0.02", "C4 | 1.22 -1.22 -1.22 | 0.15 -0.17 -0.15 | 0.00 0.02", "C5 | 0.35 1.53 1.53 | -0.04 0.02 0.01 | 0.00 0.01", "C6 | -1.53 1.53 -0.35 | -0.01 0.02 0.04 | 0.00 0.01", "C7 | -0.57 0.57 2.39 | -0.02 0.03 0.00 | 0.00 0.01", "C8 | -0.57 2.39 0.57 | -0.03 0.01 0.03 | 0.00 0.00", "C9 | -2.39 0.57 0.57 | 0.00 0.03 0.02 | 0.00 0.01", "C10 | 2.08 -0.29 -2.08 | 0.03 -0.02 -0.03 | 0.00 0.01"]}, "curves_in_HSE06": {"columns": "x | Q in u½Å | the cell's energy in eV above its own minimum, of Nb_C(+1) | of Nb_C(0). Brackets mark a point that the curve leaves out, as one charge's electrons are changing their state there or before it, and a dash one that wasn't obtained.", "points": ["-0.63 | -3.25 | 2.610 | –", "-0.48 | -2.46 | 1.415 | (2.181)", "-0.33 | -1.69 | 0.618 | 1.549", "-0.21 | -1.11 | 0.247 | 1.214", "0.00 | 0.00 | 0.000 | 0.771", "0.20 | 1.04 | 0.142 | 0.506", "0.40 | 2.07 | 0.405 | 0.340", "0.60 | 3.11 | 0.575 | 0.200", "0.80 | 4.14 | 0.597 | 0.066", "1.00 | 5.18 | 0.591 | 0.000", "1.31 | 6.79 | 0.906 | 0.259", "1.46 | 7.56 | 1.316 | 0.625", "1.66 | 8.58 | 2.207 | 1.429", "1.85 | 9.58 | 3.515 | 2.628"]}, "host_crystal": {"primitive_cell_Å": ["0.0000 1.7799 -1.7799", "-1.7799 -1.7799 0.0000", "0.0000 1.7799 1.7799"], "supercell_matrix": [[-3, 0, 3], [-3, 0, -3], [-3, -6, -3]], "nearest_image_Å": 10.7, "means_over_directions_in_r²SCAN": {"optical_permittivity": 5.78, "static_permittivity": 5.78}, "masses_of_one_band_and_valley_in_HSE06": {"electron": {"density_of_states": 0.48, "harmonic_mean": 0.37}, "hole": {"density_of_states": 0.61, "harmonic_mean": 0.33}}}, "notes_on_the_results": {"notes_with_values_in_HSE06_unless_they_name_another_method": ["In HSE06, DD-r²SCAN, HISS and r²SCAN the level stops moving along the line before it reaches the conduction band. An excited state, which an extended curve may follow, or other motions could still take it there, so this doesn't show that electrons are captured slowly.", "In HSE06, DD-r²SCAN, HISS and r²SCAN the level stops moving along the line before it reaches the valence band. An excited state, which an extended curve may follow, or other motions could still take it there, so this doesn't show that holes are captured slowly."]}, "run_times": ["HSE06 relaxation and search for lower electronic states in our DFT code, 3 runs (216 atoms): 21 to 53 s each on one H100.", "HSE06 in our DFT code: both charges' relaxations, the points of both curves, and the searches for lower electronic states (216 atoms): 226 s on one H100.", "HSE06 relaxation of the perfect supercell, and band edges in the primitive cell, in our DFT code (216 atoms): 9 s on one H200.", "HSE06 electron–phonon couplings with the band edges in our DFT code (216 atoms): 132 s on one H100.", "DD-r²SCAN in our DFT code: both charges' relaxations, the points of both curves, and the searches for lower electronic states (216 atoms): 256 s on one H100.", "DD-r²SCAN relaxation of the perfect supercell, and band edges in the primitive cell, in our DFT code (216 atoms): 15 s on one H200.", "HISS in our DFT code: both charges' relaxations, the points of both curves, and the searches for lower electronic states (216 atoms): 273 s on one H100.", "HISS relaxation of the perfect supercell, and band edges in the primitive cell, in our DFT code (216 atoms): 27 s on one H200.", "r²SCAN in our DFT code: both charges' relaxations, the points of both curves, and the searches for lower electronic states (216 atoms): 1,202 s on 32 vCPUs (AMD EPYC 9755).", "r²SCAN relaxation of the perfect supercell, and band edges in the primitive cell, in our DFT code (216 atoms): 27 s on 32 vCPUs (Intel Xeon)."]}